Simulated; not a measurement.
{"formula": "CrMn4Ga", "space_group": "C2/m", "property": "magnetocrystalline anisotropy and orbital moments", "method": {"name": "r²SCAN with spin–orbit coupling, in the projected form, by second variation, summed by tetrahedra, without the spins' canting", "program": "dft", "known_error": "On 20 ferromagnetic metals in our tests, given their measured structures and orders, it had the measured easy direction for 16 and the anisotropy constant within a factor of two for 10, but another order can reverse its sign. r²SCAN has no unique form for spins that can tilt. On 60 random magnets with small cells, in the DFT code but with smearing, older PAW data and coarser k-meshes, the spin–orbit part in its multicollinear form, which we trust less, differed from the projected form's by a median of 21%, and had the other sign for 6."}, "notes": ["The anisotropy is for 0 K, and includes the dipolar energy. We haven't tested the orbital moments against measurements.", "The remaining notes are on the crystal's structure and ground state.", "r²SCAN puts the magnetic metals Cr, Fe and Co too low in energy beside many of their compounds, so one that has been made can seem unstable, most of all where that element is among its competing phases.", "r²SCAN can give a metal moments that are too large, or that the real one lacks, and can choose the wrong order.", "r²SCAN's large moments on Mn made several metals' volumes over 5% too large in our tests."], "structure": {"cell": {"a": 9.655, "b": 3.131, "c": 6.098, "beta": 108.49}, "sites": [["Cr", "2a", 0, 0, 0], ["Mn", "4i", 0.3322, 0, 0.1606], ["Mn", "4i", 0.3315, 0, 0.6701], ["Ga", "2c", 0, 0, 0.5]], "relaxed_in": "r²SCAN", "starting_structure": "a calculated one from the Alexandria database"}, "values": {"anisotropy_constant_MJ_per_m3": 0.25, "anisotropy_energy_meV_per_magnetic_atom": 0.027, "easy_axis": "[−0.02 0 1]", "hard_axis": "[1 0 0.56]", "direction_is_clear_of_the_k_point_error": true, "orbital_moments_μB": {"spins along [−0.02 0 1]": {"Cr": -0.018, "Mn1": 0.009, "Mn2": 0.008}, "spins along b": {"Cr": -0.017, "Mn1": 0.007, "Mn2": 0.008}}}, "ground_state": {"method": "r²SCAN", "program": "dft", "energy_above_hull_meV_per_atom": 34, "magnetic_order": "antiferromagnetic"}, "notes_on_the_results": {"notes": ["In the calculated order, spins are opposed in all of the Mn1–Mn1 pairs at 2.61 Å and in all of the Cr–Mn1 pairs at 2.65 Å. An element's sites are numbered as they come in the structure. The real crystal's pattern can be another.", "Spin–orbit coupling is added to the collinear state by second variation. In r²SCAN the spin moments within atomic spheres are Cr ±3.19, Mn1 ±3.69, Mn2 ±3.75, Ga ±0.08 μB. The magnetic atoms are taken to be those of Cr, Mn1 and Mn2.", "The easiest direction is [−0.02 0 1]. Spins along b cost 0.0273 meV per magnetic atom more, and along [1 0 0.56], the hardest, 0.0335. The barrier between the first two is K = 0.250 MJ/m³, to within about 0.025 from the k-points and how they are summed.", "In meV per magnetic atom, the energy along b less that along [−0.02 0 1] is made of +0.0244 from spin–orbit coupling in second variation with smearing, −0.0004 from removing the smearing and +0.0033 from the dipolar fields between the atoms (without a sample's shape). Half the change in each element's spin–orbit energy is Cr −0.0055, Mn +0.0252, Ga +0.0046. That splits what two elements cause together equally between them, and would add up to the first part if second order were exact.", "Orbital moments are means over a site's atoms, projected on orthogonalised (Löwdin) atomic orbitals, in second variation, and positive where parallel to the atom's spin.", "The dipolar part is summed over the spin density of the run without spin–orbit coupling. It leaves out each atom's field on itself, taking an atom to be all the points that lie nearest to it. With touching spheres as the atoms, it would be +0.0038 meV per magnetic atom, in place of +0.0033.", "In its projected form, r²SCAN sees the spin density only along the direction that is being tested, so a tilt of the spins away from that direction has no exchange field. Symmetry lets the spins cant when they lie along some of these directions. The projected form leaves out the energy of that canting, which can exceed the whole anisotropy, and reverse its sign.", "The finest k-mesh has 2,016 points. The directions' energies are summed on it by tetrahedra, which have no smearing but converge more slowly with the k-mesh. The density, the spin and orbital moments and the elements' shares have a Gaussian smearing of 0.1 eV. The PAW data and the cutoff, of 528 eV, are the defaults of the DFT code."]}, "run_times": {"this_property": ["r²SCAN single point (12 atoms, 252 k-points, spin-polarised): 32 s on 8 vCPUs (Intel Xeon).", "NumPy and SciPy, dipolar sum over the spin density: 6 s on 8 vCPUs (Intel Xeon).", "r²SCAN single point with force-theorem magnetic anisotropy, continued from the converged state (12 atoms, 252 k-points, 2,016-point k-mesh for the non-self-consistent bands, spin-polarised): 10 min on 8 vCPUs (Intel Xeon).", "Together these used 85 vCPU-minutes."]}}